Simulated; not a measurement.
{"material": "monolayer MoTe₂ on Ga(010)", "family": "contacts to monolayer semiconductors", "design": {"channel": "MoTe2", "contact": "Ga", "face": null}, "system": "monolayer MoTe₂ on Ga(010)", "channel": "MoTe₂", "contact": "Ga", "contact_structure": "α-gallium", "contact_face": "(010)", "method": "One unstrained sheet on a slab of the contact, relaxed in r²SCAN+rVV10 by our DFT code, with 0.1 eV of Gaussian smearing, from a structure that the learned potential PET-MAD had chosen and relaxed. The free sheet's HSE06 band edges, with spin–orbit shifts from r²SCAN in VASP, are placed by the electrostatic potential at the sheet's innermost atoms. The values are the cells' weighted mean.", "check_against_measurements": {"summary": "Against published spectra of 18 monolayers on clean conductors (such as those of Bruix et al.), hole barriers were 0.20 eV off (root mean square, and 0.64 at worst), and the change from one channel to another 0.13 eV off, while three monolayer transistors' electron barriers (Xing et al. and Liu et al.) were 0.16 to 0.63 eV under the calculated ones. The change from one contact to another is much less sure: in those spectra it was 0.23 eV off, no better than predicting no change (0.20), and in devices, mostly of thicker flakes that were calculated as one sheet, it was 0.34 eV off against 0.42, a gain that rests on one laboratory's series, with only 5 of 14 large calculated changes measured at half their size or more. One more measured contact gave no result, as its relaxation didn't settle. A later comparison, with one spectrum each of MoSSe, WSSe, PtTe₂, phosphorene, arsenene and PbI₂ (such as that of Sakano et al.), was worse: their hole barriers were 0.38 eV off (0.73 for phosphorene), and a change of channel 0.41 eV, against 0.73 for predicting none. Beyond those, only the dichalcogenides of Mo and W, PtSe₂, InSe and GaSe were compared. The other properties, the metallic compounds and most of the other contacts weren't.", "properties": {"electron barrier": {"bar": "missed, with an error of 0.23 eV in a change of contact in spectra, against 0.20 for predicting no change, though it met the bar in devices and, over all the spectra, for a change of channel", "least_change_taken_as_resolved": "0.45 eV"}, "hole barrier": {"bar": "missed, with an error of 0.23 eV in a change of contact in spectra, against 0.20 for predicting no change, though it met the bar in devices and, over all the spectra, for a change of channel", "least_change_taken_as_resolved": "0.45 eV"}}, "failed": {"a barrier's change between two contacts, against spectra": "an error in a change of 0.23 eV, against a bar of 0.40 and 0.20 for predicting no change, though it beat that against devices"}}, "limits": "This is an ideal, clean and static contact to an undoped sheet, unlike a metal that is evaporated straight onto one. The free sheet's edges are moved rigidly, which leaves out the contact's screening of the gap and the mixing of their states. Barriers read from transistors can be far lower. Only Fe, Co and Ni have spin, and no charge density wave is looked for. The sheet can shift one thin slab's work function by up to about 0.3 eV.", "definitions": "The electron barrier is the sheet's conduction edge less the Fermi level, and the hole barrier the Fermi level less its valence edge. The spacing is between the two facing planes of atoms. The work of separation parts the two without letting either relax.", "free_sheet": {"lattice_A": [3.539, 3.539], "ionisation_energy_eV": 5.079, "electron_affinity_eV": 3.703}, "values": {"electron_barrier_eV": 0.494, "hole_barrier_eV": 0.882, "work_function_of_slab_underside_eV": 4.848, "vacuum_level_change_on_adding_sheet_eV": -0.686, "rigid_work_of_separation_J_per_m2": 0.623, "spacing_between_outer_planes_A": 2.724}, "cells": [{"contact_thickness": "6 planes", "contact_strains": [0.0078, -0.0323], "area_A2": 97.61, "weight": 0.5, "values": {"electron_barrier_eV": 0.493, "hole_barrier_eV": 0.883, "work_function_of_slab_underside_eV": 4.813, "vacuum_level_change_on_adding_sheet_eV": -0.651, "rigid_work_of_separation_J_per_m2": 0.62, "spacing_between_outer_planes_A": 2.729}, "largest_force_eV_per_A": 0.027, "structure_from_learned_potential": {"cell_A": [[-0.0, 6.129, 0.0], [-15.925, -3.065, 0.0], [0.0, 0.0, 29.879]], "symbols": ["Mo", "Te", "Te", "Mo", "Te", "Te", "Mo", "Te", "Te", "Mo", "Te", "Te", "Mo", "Te", "Te", "Mo", "Te", "Te", "Mo", "Te", "Te", "Mo", "Te", "Te", "Mo", "Te", "Te", "Ga", "Ga", "Ga", "Ga", "Ga", "Ga", "Ga", "Ga", "Ga", "Ga", "Ga", "Ga", "Ga", "Ga", "Ga", "Ga", "Ga", "Ga", "Ga", "Ga", "Ga", "Ga", "Ga", "Ga", "Ga", "Ga", "Ga", "Ga", "Ga", "Ga", "Ga", "Ga", "Ga", "Ga", "Ga", "Ga", "Ga", "Ga", "Ga", "Ga", "Ga", "Ga", "Ga", "Ga", "Ga", "Ga", "Ga", "Ga", "Ga", "Ga", "Ga", "Ga", "Ga", "Ga", "Ga", "Ga", "Ga", "Ga", "Ga", "Ga"], "positions_A": [[-14.581, -1.225, 21.058], [-14.581, 0.801, 22.879], [-14.575, 0.816, 19.27], [-11.041, -1.231, 21.064], [-11.028, 0.806, 22.868], [-11.05, 0.815, 19.302], [-12.82, 1.824, 21.098], [-12.81, 3.878, 22.868], [-12.814, 3.849, 19.298], [-7.499, -1.228, 21.038], [-7.499, 0.802, 22.846], [-7.505, 0.814, 19.236], [-9.266, 1.841, 21.067], [-9.261, 3.879, 22.852], [-9.282, 3.876, 19.263], [-3.96, -1.238, 21.09], [-3.968, 0.815, 22.861], [-3.95, 0.793, 19.301], [-5.741, 1.826, 21.046], [-5.744, 3.864, 22.85], [-5.715, 3.871, 19.266], [-0.414, -1.225, 21.087], [-0.419, 0.817, 22.868], [-0.419, 0.805, 19.269], [-2.186, 1.843, 21.069], [-2.187, 3.875, 22.877], [-2.188, 3.889, 19.296], [-3.236, 3.079, 16.494], [0.034, -0.08, 16.325], [-9.522, 2.975, 16.296], [-6.382, -0.035, 16.481], [-12.805, 0.051, 16.579], [-0.483, 3.512, 16.541], [-13.29, -2.527, 16.277], [-6.893, 3.494, 16.468], [-3.749, 0.534, 16.26], [-10.032, 0.455, 16.47], [-4.819, 4.531, 14.914], [-1.61, 1.528, 14.934], [-11.176, -1.522, 14.957], [-7.946, 1.427, 14.853], [-14.306, 1.456, 14.858], [-2.143, 4.982, 14.956], [-14.943, -1.045, 14.899], [-8.502, -1.117, 14.938], [-5.405, 1.976, 14.9], [-11.703, 1.915, 14.954], [-1.592, 4.597, 12.512], [-14.332, -1.532, 12.512], [-7.962, -1.532, 12.512], [-4.777, 1.532, 12.512], [-11.147, 1.532, 12.512], [-14.874, 2.054, 12.512], [-11.689, -1.011, 12.512], [-5.319, -1.011, 12.512], [-2.134, 2.054, 12.512], [-8.504, 2.054, 12.512], [-3.185, 0.0, 11.018], [0.0, 3.065, 11.018], [-9.555, 0.0, 11.018], [-6.37, 3.065, 11.018], [-12.74, 3.065, 11.018], [-0.542, 0.522, 11.018], [-13.282, 0.522, 11.018], [-6.912, 0.522, 11.018], [-3.727, 3.586, 11.018], [-10.097, 3.586, 11.018], [-15.925, -3.065, 8.597], [-12.74, 0.0, 8.597], [-6.37, 0.0, 8.597], [-3.185, 3.065, 8.597], [-9.555, 3.065, 8.597], [-13.282, -2.543, 8.597], [-10.097, 0.522, 8.597], [-3.727, 0.522, 8.597], [-0.542, 3.586, 8.597], [-6.912, 3.586, 8.597], [-1.592, 1.532, 7.0], [-14.332, 1.532, 7.0], [-7.962, 1.532, 7.0], [-4.777, 4.597, 7.0], [-11.147, -1.532, 7.0], [-14.874, -1.011, 7.0], [-11.689, 2.054, 7.0], [-5.319, 2.054, 7.0], [-2.134, 5.119, 7.0], [-8.504, -1.011, 7.0]]}, "structure_after_dft": {"cell_A": [[-0.0, 6.129, 0.0], [-15.925, -3.065, 0.0], [0.0, 0.0, 29.879]], "symbols": ["Mo", "Te", "Te", "Mo", "Te", "Te", "Mo", "Te", "Te", "Mo", "Te", "Te", "Mo", "Te", "Te", "Mo", "Te", "Te", "Mo", "Te", "Te", "Mo", "Te", "Te", "Mo", "Te", "Te", "Ga", "Ga", "Ga", "Ga", "Ga", "Ga", "Ga", "Ga", "Ga", "Ga", "Ga", "Ga", "Ga", "Ga", "Ga", "Ga", "Ga", "Ga", "Ga", "Ga", "Ga", "Ga", "Ga", "Ga", "Ga", "Ga", "Ga", "Ga", "Ga", "Ga", "Ga", "Ga", "Ga", "Ga", "Ga", "Ga", "Ga", "Ga", "Ga", "Ga", "Ga", "Ga", "Ga", "Ga", "Ga", "Ga", "Ga", "Ga", "Ga", "Ga", "Ga", "Ga", "Ga", "Ga", "Ga", "Ga", "Ga", "Ga", "Ga", "Ga"], "positions_A": [[-14.598, -1.44, 20.925], [-14.593, 0.575, 22.765], [-14.585, 0.586, 19.116], [-11.053, -1.437, 20.93], [-11.047, 0.58, 22.759], [-11.07, 0.584, 19.144], [-12.832, 1.576, 20.973], [-12.823, 3.657, 22.725], [-12.831, 3.62, 19.175], [-7.482, -1.454, 20.884], [-7.502, 0.574, 22.703], [-7.534, 0.583, 19.074], [-9.3, 1.586, 20.949], [-9.263, 3.659, 22.699], [-9.294, 3.627, 19.15], [-3.964, -1.487, 20.94], [-3.985, 0.585, 22.698], [-3.956, 0.559, 19.161], [-5.762, 1.604, 20.889], [-5.754, 3.636, 22.705], [-5.721, 3.634, 19.083], [-0.411, -1.463, 20.964], [-0.432, 0.593, 22.734], [-0.418, 0.565, 19.139], [-2.193, 1.613, 20.926], [-2.2, 3.645, 22.739], [-2.177, 3.647, 19.143], [-3.239, 3.09, 16.47], [0.039, -0.081, 16.261], [-9.483, 3.015, 16.278], [-6.358, -0.016, 16.428], [-12.778, 0.066, 16.592], [-0.482, 3.56, 16.576], [-13.283, -2.48, 16.296], [-6.899, 3.604, 16.404], [-3.766, 0.574, 16.277], [-10.023, 0.533, 16.442], [-4.747, 4.59, 14.949], [-1.567, 1.581, 15.023], [-11.14, -1.469, 15.041], [-7.881, 1.474, 14.917], [-14.243, 1.478, 14.913], [-2.142, 5.041, 15.014], [-14.927, -0.968, 14.972], [-8.524, -1.016, 14.962], [-5.39, 2.079, 14.951], [-11.709, 1.99, 15.008], [-1.592, 4.597, 12.584], [-14.332, -1.532, 12.584], [-7.962, -1.532, 12.584], [-4.777, 1.532, 12.584], [-11.147, 1.532, 12.584], [-14.874, 2.054, 12.584], [-11.689, -1.011, 12.584], [-5.319, -1.011, 12.584], [-2.134, 2.054, 12.584], [-8.504, 2.054, 12.584], [-3.185, 0.0, 11.117], [0.0, 3.065, 11.117], [-9.555, 0.0, 11.117], [-6.37, 3.065, 11.117], [-12.74, 3.065, 11.117], [-0.542, 0.522, 11.117], [-13.282, 0.522, 11.117], [-6.912, 0.522, 11.117], [-3.727, 3.586, 11.117], [-10.097, 3.586, 11.117], [-15.925, -3.065, 8.698], [-12.74, 0.0, 8.698], [-6.37, 0.0, 8.698], [-3.185, 3.065, 8.698], [-9.555, 3.065, 8.698], [-13.282, -2.543, 8.698], [-10.097, 0.522, 8.698], [-3.727, 0.522, 8.698], [-0.542, 3.586, 8.698], [-6.912, 3.586, 8.698], [-1.592, 1.532, 7.102], [-14.332, 1.532, 7.102], [-7.962, 1.532, 7.102], [-4.777, 4.597, 7.102], [-11.147, -1.532, 7.102], [-14.874, -1.011, 7.102], [-11.689, 2.054, 7.102], [-5.319, 2.054, 7.102], [-2.134, 5.119, 7.102], [-8.504, -1.011, 7.102]]}}, {"contact_thickness": "8 planes", "contact_strains": [0.0078, -0.0323], "area_A2": 97.61, "weight": 0.5, "values": {"electron_barrier_eV": 0.495, "hole_barrier_eV": 0.881, "work_function_of_slab_underside_eV": 4.883, "vacuum_level_change_on_adding_sheet_eV": -0.72, "rigid_work_of_separation_J_per_m2": 0.627, "spacing_between_outer_planes_A": 2.719}, "largest_force_eV_per_A": 0.023, "structure_from_learned_potential": {"cell_A": [[-0.0, 6.129, 0.0], [-15.925, -3.065, 0.0], [0.0, 0.0, 33.68]], "symbols": ["Mo", "Te", "Te", "Mo", "Te", "Te", "Mo", "Te", "Te", "Mo", "Te", "Te", "Mo", "Te", "Te", "Mo", "Te", "Te", "Mo", "Te", "Te", "Mo", "Te", "Te", "Mo", "Te", "Te", "Ga", "Ga", "Ga", "Ga", "Ga", "Ga", "Ga", "Ga", "Ga", "Ga", "Ga", "Ga", "Ga", "Ga", "Ga", "Ga", "Ga", "Ga", "Ga", "Ga", "Ga", "Ga", "Ga", "Ga", "Ga", "Ga", "Ga", "Ga", "Ga", "Ga", "Ga", "Ga", "Ga", "Ga", "Ga", "Ga", "Ga", "Ga", "Ga", "Ga", "Ga", "Ga", "Ga", "Ga", "Ga", "Ga", "Ga", "Ga", "Ga", "Ga", "Ga", "Ga", "Ga", "Ga", "Ga", "Ga", "Ga", "Ga", "Ga", "Ga", "Ga", "Ga", "Ga", "Ga", "Ga", "Ga", "Ga", "Ga", "Ga", "Ga", "Ga", "Ga", "Ga", "Ga", "Ga", "Ga", "Ga", "Ga", "Ga", "Ga"], "positions_A": [[-14.565, -1.254, 24.858], [-14.566, 0.772, 26.68], [-14.559, 0.788, 23.072], [-11.027, -1.261, 24.868], [-11.014, 0.777, 26.671], [-11.033, 0.785, 23.105], [-12.804, 1.796, 24.898], [-12.796, 3.849, 26.67], [-12.799, 3.82, 23.099], [-7.484, -1.257, 24.84], [-7.484, 0.772, 26.648], [-7.49, 0.785, 23.039], [-9.251, 1.812, 24.87], [-9.246, 3.85, 26.654], [-9.268, 3.846, 23.067], [-3.946, -1.266, 24.889], [-3.951, 0.786, 26.662], [-3.935, 0.764, 23.101], [-5.725, 1.796, 24.848], [-5.728, 3.834, 26.651], [-5.701, 3.841, 23.067], [-0.398, -1.252, 24.888], [-0.404, 0.79, 26.669], [-0.403, 0.776, 23.07], [-2.171, 1.813, 24.868], [-2.173, 3.845, 26.676], [-2.172, 3.861, 23.098], [-3.235, 3.092, 20.304], [0.034, -0.076, 20.123], [-9.517, 2.992, 20.102], [-6.378, -0.022, 20.283], [-12.8, 0.056, 20.383], [-0.481, 3.518, 20.346], [-13.288, -2.516, 20.082], [-6.888, 3.52, 20.255], [-3.748, 0.551, 20.065], [-10.036, 0.478, 20.256], [-4.808, 4.549, 18.724], [-1.607, 1.545, 18.749], [-11.171, -1.512, 18.768], [-7.936, 1.449, 18.669], [-14.303, 1.465, 18.672], [-2.14, 4.995, 18.765], [-14.938, -1.036, 18.707], [-8.501, -1.094, 18.741], [-5.397, 1.995, 18.706], [-11.706, 1.933, 18.758], [-1.592, 4.597, 16.328], [-14.332, -1.532, 16.328], [-7.962, -1.532, 16.328], [-4.777, 1.532, 16.328], [-11.147, 1.532, 16.328], [-14.874, 2.054, 16.328], [-11.689, -1.011, 16.328], [-5.319, -1.011, 16.328], [-2.134, 2.054, 16.328], [-8.504, 2.054, 16.328], [-3.185, 0.0, 14.868], [0.0, 3.065, 14.868], [-9.555, 0.0, 14.868], [-6.37, 3.065, 14.868], [-12.74, 3.065, 14.868], [-0.542, 0.522, 14.868], [-13.282, 0.522, 14.868], [-6.912, 0.522, 14.868], [-3.727, 3.586, 14.868], [-10.097, 3.586, 14.868], [-15.925, -3.065, 12.494], [-12.74, 0.0, 12.494], [-6.37, 0.0, 12.494], [-3.185, 3.065, 12.494], [-9.555, 3.065, 12.494], [-13.282, -2.543, 12.494], [-10.097, 0.522, 12.494], [-3.727, 0.522, 12.494], [-0.542, 3.586, 12.494], [-6.912, 3.586, 12.494], [-1.592, 1.532, 11.013], [-14.332, 1.532, 11.013], [-7.962, 1.532, 11.013], [-4.777, 4.597, 11.013], [-11.147, -1.532, 11.013], [-14.874, -1.011, 11.013], [-11.689, 2.054, 11.013], [-5.319, 2.054, 11.013], [-2.134, 5.119, 11.013], [-8.504, -1.011, 11.013], [-14.332, -1.532, 8.598], [-11.147, 1.532, 8.598], [-4.777, 1.532, 8.598], [-1.592, 4.597, 8.598], [-7.962, -1.532, 8.598], [-11.689, -1.011, 8.598], [-8.504, 2.054, 8.598], [-2.134, 2.054, 8.598], [-14.874, 2.054, 8.598], [-5.319, -1.011, 8.598], [-15.925, 0.0, 7.0], [-12.74, 3.065, 7.0], [-6.37, 3.065, 7.0], [-3.185, 0.0, 7.0], [-9.555, 0.0, 7.0], [-13.282, 0.522, 7.0], [-10.097, 3.586, 7.0], [-3.727, 3.586, 7.0], [-0.542, 0.522, 7.0], [-6.912, 0.522, 7.0]]}, "structure_after_dft": {"cell_A": [[-0.0, 6.129, 0.0], [-15.925, -3.065, 0.0], [0.0, 0.0, 33.68]], "symbols": ["Mo", "Te", "Te", "Mo", "Te", "Te", "Mo", "Te", "Te", "Mo", "Te", "Te", "Mo", "Te", "Te", "Mo", "Te", "Te", "Mo", "Te", "Te", "Mo", "Te", "Te", "Mo", "Te", "Te", "Ga", "Ga", "Ga", "Ga", "Ga", "Ga", "Ga", "Ga", "Ga", "Ga", "Ga", "Ga", "Ga", "Ga", "Ga", "Ga", "Ga", "Ga", "Ga", "Ga", "Ga", "Ga", "Ga", "Ga", "Ga", "Ga", "Ga", "Ga", "Ga", "Ga", "Ga", "Ga", "Ga", "Ga", "Ga", "Ga", "Ga", "Ga", "Ga", "Ga", "Ga", "Ga", "Ga", "Ga", "Ga", "Ga", "Ga", "Ga", "Ga", "Ga", "Ga", "Ga", "Ga", "Ga", "Ga", "Ga", "Ga", "Ga", "Ga", "Ga", "Ga", "Ga", "Ga", "Ga", "Ga", "Ga", "Ga", "Ga", "Ga", "Ga", "Ga", "Ga", "Ga", "Ga", "Ga", "Ga", "Ga", "Ga", "Ga", "Ga"], "positions_A": [[-14.567, -1.488, 24.697], [-14.56, 0.526, 26.54], [-14.558, 0.539, 22.892], [-11.029, -1.481, 24.693], [-11.011, 0.528, 26.529], [-11.047, 0.534, 22.905], [-12.799, 1.523, 24.747], [-12.79, 3.608, 26.495], [-12.806, 3.565, 22.944], [-7.44, -1.504, 24.644], [-7.47, 0.52, 26.465], [-7.502, 0.53, 22.831], [-9.27, 1.522, 24.709], [-9.232, 3.606, 26.45], [-9.264, 3.575, 22.924], [-3.939, -1.546, 24.713], [-3.959, 0.536, 26.461], [-3.923, 0.505, 22.935], [-5.737, 1.559, 24.651], [-5.729, 3.582, 26.476], [-5.682, 3.58, 22.837], [-0.38, -1.51, 24.744], [-0.402, 0.549, 26.51], [-0.388, 0.515, 22.915], [-2.158, 1.567, 24.698], [-2.174, 3.597, 26.516], [-2.143, 3.601, 22.922], [-3.252, 3.077, 20.273], [0.029, -0.104, 20.036], [-9.487, 3.001, 20.059], [-6.358, -0.04, 20.18], [-12.778, 0.042, 20.377], [-0.484, 3.541, 20.363], [-13.287, -2.504, 20.071], [-6.907, 3.597, 20.181], [-3.77, 0.556, 20.054], [-10.027, 0.522, 20.217], [-4.731, 4.57, 18.725], [-1.575, 1.569, 18.822], [-11.143, -1.487, 18.829], [-7.877, 1.462, 18.709], [-14.242, 1.45, 18.705], [-2.144, 5.018, 18.805], [-14.93, -0.977, 18.764], [-8.532, -1.018, 18.745], [-5.386, 2.084, 18.742], [-11.714, 1.978, 18.798], [-1.592, 4.597, 16.396], [-14.332, -1.532, 16.396], [-7.962, -1.532, 16.396], [-4.777, 1.532, 16.396], [-11.147, 1.532, 16.396], [-14.874, 2.054, 16.396], [-11.689, -1.011, 16.396], [-5.319, -1.011, 16.396], [-2.134, 2.054, 16.396], [-8.504, 2.054, 16.396], [-3.185, 0.0, 14.955], [0.0, 3.065, 14.955], [-9.555, 0.0, 14.955], [-6.37, 3.065, 14.955], [-12.74, 3.065, 14.955], [-0.542, 0.522, 14.955], [-13.282, 0.522, 14.955], [-6.912, 0.522, 14.955], [-3.727, 3.586, 14.955], [-10.097, 3.586, 14.955], [-15.925, -3.065, 12.578], [-12.74, 0.0, 12.578], [-6.37, 0.0, 12.578], [-3.185, 3.065, 12.578], [-9.555, 3.065, 12.578], [-13.282, -2.543, 12.578], [-10.097, 0.522, 12.578], [-3.727, 0.522, 12.578], [-0.542, 3.586, 12.578], [-6.912, 3.586, 12.578], [-1.592, 1.532, 11.1], [-14.332, 1.532, 11.1], [-7.962, 1.532, 11.1], [-4.777, 4.597, 11.1], [-11.147, -1.532, 11.1], [-14.874, -1.011, 11.1], [-11.689, 2.054, 11.1], [-5.319, 2.054, 11.1], [-2.134, 5.119, 11.1], [-8.504, -1.011, 11.1], [-14.332, -1.532, 8.695], [-11.147, 1.532, 8.695], [-4.777, 1.532, 8.695], [-1.592, 4.597, 8.695], [-7.962, -1.532, 8.695], [-11.689, -1.011, 8.695], [-8.504, 2.054, 8.695], [-2.134, 2.054, 8.695], [-14.874, 2.054, 8.695], [-5.319, -1.011, 8.695], [-15.925, 0.0, 7.08], [-12.74, 3.065, 7.08], [-6.37, 3.065, 7.08], [-3.185, 0.0, 7.08], [-9.555, 0.0, 7.08], [-13.282, 0.522, 7.08], [-10.097, 3.586, 7.08], [-3.727, 3.586, 7.08], [-0.542, 0.522, 7.08], [-6.912, 0.522, 7.08]]}}], "run_times": ["starting structure from the learned potential PET-MAD, 2 runs (87 to 107 atoms): 39 to 46 s each on 16 vCPUs (Intel Xeon).", "r²SCAN+rVV10 relaxation in our DFT code (87 atoms): 1,659 s on 16 vCPUs (Intel Xeon).", "r²SCAN+rVV10 single point in our DFT code, 2 runs (87 to 107 atoms): 143 to 291 s each on 60 vCPUs (AMD EPYC).", "r²SCAN+rVV10 single points on the whole and its two parts in our DFT code (87 atoms): 567 s on 16 vCPUs (Intel Xeon).", "r²SCAN+rVV10 relaxation in our DFT code (107 atoms): 757 s on 60 vCPUs (AMD EPYC).", "r²SCAN+rVV10 single points on the whole and its two parts in our DFT code (107 atoms): 265 s on 60 vCPUs (AMD EPYC)."]}